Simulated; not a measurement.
{"material": "Fm-3m ZrO₂(111), distorted by relaxation, on Fm-3m Ir(111)", "what": "A dielectric film's permittivity, and the inverse capacitance of its ideal interface, calculated in r²SCAN+rVV10", "check_against_measurements": "The interface capacitance from this method failed its check against measurements, so it is only an ideal, abrupt interface's and shouldn't be taken for a real device's. On six measured capacitors it did worse than guessing, being about 60 m²/F too low for two of amorphous Al₂O₃, for which sapphire stood in, and from 7 too low to 9 too high for the others. The permittivities were far better than guessing, but also missed the bars that were set beforehand: the static one through a few crystals with soft modes, and the electronic one narrowly.", "cell": {"method": "Both lattices are from r²SCAN+rVV10 in VASP, and the electrode is strained to fit the film. This is the pair's smallest fit, whose faces needn't be those that would grow. The learned potential PET-MAD, with D3's dispersion, relaxed 32 placings and chose the endings and how the two lie. r²SCAN+rVV10 in our DFT code then relaxed the stack to 0.01 eV/Å, within any symmetry that it nearly had, and with the electrode's last 3 Å held where that potential left it. The DFT runs have no spin. It wasn't searched for unstable modes, and nothing tests whether the two would react.", "film": {"bulk_lattice_lengths_A": [5.081, 5.081, 5.081], "atoms": 96, "thickness_between_outer_atoms_A": 22.5, "plane_at_the_interface_before_relaxing": "4 O"}, "electrode": {"bulk_lattice_lengths_A": [3.833, 3.833, 3.833], "atoms": 35, "thickness_between_outer_atoms_A": 8.8, "plane_at_the_interface_before_relaxing": "7 Ir", "strain_in_the_plane": "+0.2% and +0.2%"}, "shortest_distance_across": "2.10 Å, from the electrode's Ir to the film's O"}, "warnings": ["Some of these results are doubtful; see the notes after them."], "definitions": "The permittivity is along the film's normal. For a film of thickness t, 1/C per area is t/(ε ε₀) plus this one interface's inverse capacitance, and a capacitor's other interface adds its own. t counts from where the film would begin if all its atoms had the density of its middle, and each Å by which that plane is moved into the film adds 11.29/ε m²/F. A negative value only means that the film acts thinner than t. The added oxide thickness is the same quantity in Å of SiO₂. The electrode's imperfect screening is included. A small part of that, the Fermi level's rise within its bands, was worked out from its levels outside the program. Here t counts from 1.48 Å above the electrode's highest atom. Our DFT code's own output counts t from the input's dielectric_boundary, midway between the two sides, and lacks that small part, so it prints another value.", "with_relaxed_ions": {"method": "r²SCAN+rVV10, on 4×4 k-points with 0.15 eV of Gaussian smearing. A charged sheet over the film draws in 3×10¹² electrons per cm², and the values come from a straight line through the potential's change in the film. The ions relax in its field, at 0 K, with the film free along its normal and in shear but clamped in its plane. Constant forces cancel those that the first relaxation left.", "program": "Our DFT code (PAW, 500 eV)", "known_error": "The permittivity was a median of 4% from measurements at room temperature, on 39 crystals, but four of the five measured above 30 came out 18 to 110% too high. The inverse capacitance failed its check, and in trials on about 40 stacks a thicker film, a tighter relaxation or an electrode's finer k-mesh moved it by up to 0.8 m²/F, but for one that then fell into another structure.", "warnings": ["Some of these results are doubtful; see the notes after them."], "errors_from_the_lines_bend_and_any_leak_alone": {"permittivity": 0.4, "inverse_capacitance_m2_per_F": 0.05}, "static_permittivity": 35.9, "inverse_interface_capacitance_m2_per_F": 0.5, "added_oxide_thickness_A": 0.2, "notes_on_the_results": {"warnings": ["The gate stack's results may be inaccurate because the permittivity varies by 1.2% near the middle of the film. Use a thicker film of one material.", "So high a permittivity rests on a soft mode, and is very sensitive to the lattice and the temperature."]}}, "with_frozen_ions": {"method": "r²SCAN+rVV10, on 4×4 k-points with 0.15 eV of Gaussian smearing. A charged sheet over the film draws in 3×10¹² electrons per cm², and the values come from a straight line through the potential's change in the film. The ions are frozen.", "program": "Our DFT code (PAW, 500 eV)", "known_error": "The permittivity was 5% too high on average, against 36 measured crystals. This inverse capacitance wasn't compared with measurements. A k-mesh twice as fine moved it by up to 0.3 m²/F on ten electrodes. VASP repeated it within 0.5 on five of the six stacks that had a value in both codes.", "errors_from_the_lines_bend_and_any_leak_alone": {"permittivity": 0.006, "inverse_capacitance_m2_per_F": 0.03}, "electronic_permittivity": 5.18, "inverse_interface_capacitance_m2_per_F": -0.1, "added_oxide_thickness_A": 0.0}, "bulk_crystal": {"method": "The dielectric response of the film's bulk crystal in r²SCAN+rVV10, along the film's normal, at 0 K and in a fixed cell", "program": "our DFT code", "known_error": "Against measurements, the electronic value was 5% too high on average (41 crystals). The static one was a median of 5% off (43), but up to 60% too high where a mode is soft, and over three times too high in rutile.", "pressure_at_this_lattice_GPa": -0.4, "static_permittivity": 37.8, "electronic_permittivity": 5.33}, "structure": {"about": "As relaxed above. The first 96 atoms are the film's.", "cell_in_the_plane_A": [[7.185, 0.0], [-3.593, 6.223]], "symbols": "O Zr O O Zr O O Zr O O Zr O O Zr O O Zr O O Zr O O Zr O O Zr O O Zr O O Zr O O Zr O O Zr O O Zr O O Zr O O Zr O O Zr O O Zr O O Zr O O Zr O O Zr O O Zr O O Zr O O Zr O O Zr O O Zr O O Zr O O Zr O O Zr O O Zr O O Zr O O Zr O Ir Ir Ir Ir Ir Ir Ir Ir Ir Ir Ir Ir Ir Ir Ir Ir Ir Ir Ir Ir Ir Ir Ir Ir Ir Ir Ir Ir Ir Ir Ir Ir Ir Ir Ir", "positions_A": "1.79 0.92 39.19; -0.03 2.06 38.43; -3.75 6.31 37.63; 0.13 2.15 36.24; 3.60 6.22 35.53; 1.79 0.84 34.72; -0.14 0.08 33.26; 1.79 1.04 32.58; 0.18 2.18 31.76; 1.79 0.87 30.30; 0.00 2.08 29.62; -0.19 0.11 28.80; 0.14 2.16 27.34; -0.01 0.00 26.66; 1.79 0.82 25.83; -0.15 0.09 24.38; 1.79 1.04 23.70; 0.19 2.18 22.87; 1.80 0.85 21.41; 0.02 2.09 20.73; 6.98 0.13 19.88; 0.23 2.24 18.41; 3.56 6.21 17.81; 1.71 0.72 16.87; -0.10 4.21 39.19; -1.80 5.19 38.52; -1.80 2.93 37.63; -1.80 5.19 36.45; 5.39 3.12 35.53; -0.17 4.25 34.72; 5.39 2.95 33.26; 0.00 4.15 32.58; -1.80 5.19 32.07; -0.15 4.23 30.30; -1.80 5.19 29.61; 5.39 2.90 28.80; -1.80 5.19 27.57; -1.80 3.11 26.66; -0.19 4.26 25.83; -1.80 2.94 24.38; 0.00 4.15 23.70; -1.80 5.19 23.20; -0.16 4.24 21.41; -1.80 5.19 20.73; 5.38 2.87 19.88; -1.80 5.19 18.71; -1.77 3.10 17.81; -0.24 4.38 16.87; 5.39 1.04 39.36; 3.62 2.06 38.43; 0.15 6.31 37.63; 3.46 2.15 36.24; -0.01 6.22 35.53; 5.39 1.04 35.01; 3.73 0.08 33.26; 5.39 1.04 32.57; 3.41 2.18 31.76; 5.39 1.04 30.53; 3.59 2.08 29.62; 3.78 0.11 28.80; 3.45 2.16 27.34; 3.59 0.00 26.66; 5.39 1.04 26.16; 3.74 0.09 24.38; 5.39 1.04 23.66; 3.40 2.18 22.87; 5.39 1.04 21.64; 3.56 2.09 20.73; 3.80 0.11 19.88; 3.33 2.19 18.41; 3.59 0.03 17.81; 5.39 1.04 17.44; 3.69 4.21 39.19; 1.79 5.22 38.43; 1.79 3.11 37.90; 1.79 5.04 36.24; 1.79 3.11 35.56; 3.76 4.25 34.72; 1.79 3.11 33.50; 3.59 4.15 32.58; 1.79 4.97 31.76; 3.74 4.23 30.30; 1.79 5.19 29.62; 1.79 3.11 29.11; 1.79 5.02 27.34; 1.79 3.11 26.65; 3.78 4.26 25.83; 1.79 3.11 24.61; 3.59 4.15 23.70; 1.79 4.97 22.87; 3.75 4.24 21.41; 1.80 5.16 20.73; 1.79 3.11 20.38; 1.83 4.91 18.41; 1.79 3.11 17.39; 3.91 4.23 16.87; 4.87 2.52 6.00; 4.36 4.00 8.16; 3.34 2.82 10.37; 4.87 2.54 12.58; 4.32 3.99 14.82; 2.31 1.63 6.00; 1.79 3.11 8.16; 0.77 1.92 10.37; 2.31 1.62 12.55; 1.79 3.11 14.71; 0.77 6.07 6.00; 3.85 1.33 8.16; 2.83 0.14 10.37; 0.76 6.06 12.58; 3.86 1.34 14.71; -0.26 0.74 6.00; -0.77 2.22 8.16; 5.39 1.04 10.35; -0.24 0.74 12.58; -0.78 2.21 14.71; -1.80 5.19 6.00; 1.28 0.45 8.16; 3.85 5.49 10.37; -1.80 5.19 12.64; 1.29 0.49 14.82; 0.26 3.41 6.00; -0.26 4.89 8.16; -1.29 3.70 10.37; 0.25 3.41 12.55; -0.22 4.86 14.82; 2.82 4.30 6.00; 2.31 5.78 8.16; 1.28 4.59 10.37; 2.83 4.30 12.55; 2.30 5.79 14.71"}, "notes_on_the_results": {"warnings": ["In the film's middle, bonds have changed by 0.10 Å rms and the spacing by +1.0%. So it is no longer quite the named crystal."]}, "run_times": ["structure search with the learned potential PET-MAD and D3 (131 atoms): 239 s on 16 vCPUs (AMD EPYC).", "r²SCAN+rVV10 relaxation of the stack in our DFT code (131 atoms): 303 s on 16 vCPUs (AMD EPYC).", "r²SCAN+rVV10 gating of the stack with frozen ions in our DFT code (131 atoms): 330 s on 16 vCPUs (AMD EPYC).", "r²SCAN+rVV10 gating of the stack with relaxed ions in our DFT code (131 atoms): 658 s on 32 vCPUs (AMD EPYC).", "r²SCAN+rVV10 dielectric response of the bulk crystal in our DFT code (3 atoms): 14 s on 16 vCPUs (AMD EPYC)."]}